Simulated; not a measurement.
{"formula": "Ba2CaMg", "space_group": "Imm2", "property": "magnetic ground state among collinear orders", "method": {"name": "r²SCAN", "program": "dft", "known_error": "On metals with no moment on V to Ni or in an f shell in our tests, it told rightly whether a magnet has a net moment or is an antiferromagnet in 4 of 7, gave moments to 7 of 18 that have no magnetic order, and made weak magnets' moments several times too large. Its competing phases and elements may have used any of our builds. Put on one zero, their energies agreed within 0.13 meV per atom in nine of ten, but about one magnetic run in fifty ended in another state."}, "notes": ["The moments are spins alone, and a site's is that within a sphere whose radius is about 0.4 of its atom's shortest bond.", "A label such as Ba1 counts that element's sites, in the structure's order.", "The polarisation is averaged over about 0.1 eV."], "caution": "Some of these results are doubtful; see the notes after them.", "values": {"magnetic_order": "ferromagnetic", "kind_of_order_is_decided_in_this_method": false, "net_moment_μB_per_formula_unit": 0.56, "magnetisation_T": 0.034, "site_moments_μB": {"Ba1": 0.08, "Ba2": 0.07, "Ca": 0.07, "Mg": -0.04}, "spin_polarisation_at_fermi_level_percent": 17, "list_of_orders": [{"order": "parallel spins", "energy_meV_per_magnetic_atom": 0}, {"order": "no moments", "energy_meV_per_magnetic_atom": 21}]}, "structure": {"cell": {"a": 4.377, "b": 6.591, "c": 13.334}, "sites": [["Ba", "2a", 0, 0, 0], ["Ba", "2b", 0, 0.5, 0.2071], ["Ca", "2a", 0, 0, 0.4227], ["Mg", "2b", 0, 0.5, 0.7282]], "relaxed_in": "r²SCAN", "starting_structure": "a calculated one from the Alexandria database"}, "ground_state": {"method": "r²SCAN", "program": "dft", "energy_above_hull_meV_per_atom": 50}, "notes_on_the_results": {"notes": ["By their coarse meshes of k-points, the list's energies can be several meV off.", "Another structure of this formula, one from Alexandria in space group P4/mmm, lies 13 meV per atom below the crystal.", "The magnetic order is undecided, since a rougher run with opposed spins, which are slight within the atomic spheres, ended near or below parallel spins and wasn't followed up. The values are for the lowest of the other states. DFT often gives a metal weak moments that the real one lacks, so this one's may not be real.", "No state is clearly lower than this one, of those found from seven collinear starts. The list's distances and energies, per Ba or Ca atom, are from rougher runs with fewer k-points, on the structure relaxed from parallel spins. With the two compared states relaxed and with the full k-points, the best other state lies 17.5 meV per Ba or Ca atom higher. One rougher run, whose opposed spins are slight within the atomic spheres, ended 2.4 meV per Ba or Ca atom above parallel spins, and isn't counted among the other states. So parallel spins may lead by less or not at all."]}}